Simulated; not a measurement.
{"formula": "MnPt5Sb", "space_group": "P4/mmm", "property": "magnetocrystalline anisotropy and orbital moments", "method": {"name": "r²SCAN with spin–orbit coupling, in the projected form, by second variation, summed by tetrahedra", "program": "dft", "known_error": "On 20 ferromagnetic metals in our tests, given their measured structures and orders, it had the measured easy direction for 16 and the anisotropy constant within a factor of two for 10, but another order can reverse its sign. r²SCAN has no unique form for spins that can tilt. On 60 random magnets with small cells, in the DFT code but with smearing, older PAW data and coarser k-meshes, the spin–orbit part in its multicollinear form, which we trust less, differed from the projected form's by a median of 21%, and had the other sign for 6. In the projected form, second variation came within 10% of self-consistent runs for 56 of the 58 of those that had both."}, "notes": ["With so heavy an element, second variation can be a third off a self-consistent result.", "The anisotropy is for 0 K, and includes the dipolar energy. We haven't tested the orbital moments against measurements.", "An element's sites are numbered as they come in the structure.", "The remaining notes are on the crystal's structure and ground state.", "r²SCAN can give a metal moments that are too large, or that the real one lacks, and can choose the wrong order."], "values": {"anisotropy_constant_MJ_per_m3": -0.33, "anisotropy_energy_meV_per_magnetic_atom": -0.24, "easy_plane_at_right_angles_to": "c", "direction_is_clear_of_the_k_point_error": true, "field_that_turns_it_out_of_the_plane_T": 1.8, "spin_magnetisation_T": 0.46, "orbital_moments_μB": {"spins along c": {"Mn": 0.032, "Pt1": 0.008, "Pt2": 0.005, "Sb": 0.0}, "spins along [110]": {"Mn": 0.023, "Pt1": 0.016, "Pt2": 0.006, "Sb": -0.004}}}, "structure": {"cell": {"a": 3.941, "c": 7.597}, "sites": [["Mn", "1a", 0, 0, 0], ["Pt", "1c", 0.5, 0.5, 0], ["Pt", "4i", 0, 0.5, 0.2574], ["Sb", "1d", 0.5, 0.5, 0.5]], "relaxed_in": "r²SCAN", "starting_structure": "a calculated one, made by putting other elements into a structure from the Materials Project or the Crystallography Open Database and relaxing it with the learned potential PET-OMat"}, "ground_state": {"method": "r²SCAN", "program": "dft", "energy_above_hull_meV_per_atom": 0, "magnetic_order": "ferromagnetic"}, "notes_on_the_results": {"notes": ["Spin–orbit coupling is added to the collinear state by second variation. In r²SCAN the spin moments within atomic spheres are Mn 4.16, Pt1 0.16, Pt2 0.08 μB.", "The spins lie in the plane at right angles to c. Along c they cost 0.242 meV per magnetic atom more, so K = −0.328 MJ/m³, to within about 0.099 from the k-points and how they are summed.", "In meV per magnetic atom, the energy along [110] less that along c is made of −0.151 from spin–orbit coupling in second variation with smearing, −0.031 from removing the smearing and −0.060 from the dipolar fields between the atoms (without a sample's shape). Half the change in each element's spin–orbit energy is Mn +0.137, Pt −0.487, Sb +0.039. That splits what two elements cause together equally between them, and would add up to the first part if second order were exact. Here the shares add up to −0.312, which is far from it, so they are at best a rough guide to which element causes the anisotropy.", "Orbital moments are means over a site's atoms, projected on orthogonalised (Löwdin) atomic orbitals, in second variation, and positive where parallel to the atom's spin.", "As a magnet it has no easy axis, and so no magnetic hardness.", "The dipolar part is summed over the spin density of the run without spin–orbit coupling. It leaves out each atom's field on itself, taking an atom to be all the points that lie nearest to it.", "In its projected form, r²SCAN sees the spin density only along the direction that is being tested, so a tilt of the spins away from that direction has no exchange field.", "By the DFT code's own check, second variation's spin–orbit part may be off even in sign, through terms of higher order in the coupling or too coarse a k-mesh.", "The finest k-mesh has 11,664 points. The directions' energies are summed on it by tetrahedra, which have no smearing but converge more slowly with the k-mesh. The density, the spin and orbital moments and the elements' shares have a Gaussian smearing of 0.1 eV. The PAW data and the cutoff, of 627 eV, are the defaults of the DFT code."]}, "run_times": {"this_property": ["r²SCAN single point (7 atoms, 432 k-points, spin-polarised): 32 s on 4 vCPUs (Intel Xeon).", "NumPy and SciPy, dipolar sum over the spin density: 5 s on 4 vCPUs (Intel Xeon).", "r²SCAN single point with force-theorem magnetic anisotropy, continued from the converged state, 2 runs (7 atoms, 432 k-points, spin-polarised): 4.4 min (3,456-point k-mesh for the non-self-consistent bands) and 7.3 min (11,664-point k-mesh for the non-self-consistent bands) on 4 vCPUs (Intel Xeon).", "Together these used 49 vCPU-minutes."]}}